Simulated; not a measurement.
{"formula": "Be2SnGeAs4", "space_group": "I-4", "property": "electric field gradients and quadrupole couplings", "method": {"name": "r²SCAN", "program": "dft", "known_error": "In our tests on 74 crystals, 83 quadrupole couplings of various elements lay typically 10% from the measured ones, and within 25% four times in five, though small ones can be far off."}, "notes": ["The gradients are for atoms at rest. Vzz is the tensor's principal value of largest size. A coupling is the size of eQVzz/h, for the isotope's tabulated quadrupole moment Q (Stone, IAEA, INDC(NDS)-0833, 2021). A site's number counts its element's sites in the structure's order.", "Spin–orbit coupling is left out, which can move the gradients at and beside Sn. In our tests it moved some heavy elements' by next to nothing, and Bi's in Bi₂Se₃ by over half.", "The remaining notes are on the crystal's structure and ground state.", "With spin–orbit coupling a gap in r²SCAN is usually too narrow, so it needn't be nearer the real one than the gap without."], "values": {"sites": {"Be1": {"Vzz_1e21_V_per_m2": -0.085, "asymmetry": 0.0, "isotope": "9Be", "quadrupole_coupling_size_MHz": 0.108, "highest_NQR_line_MHz": 0.054}, "Be2": {"Vzz_1e21_V_per_m2": 0.013, "asymmetry": 0.0, "isotope": "9Be", "quadrupole_coupling_size_MHz": 0.016, "highest_NQR_line_MHz": 0.008}, "Sn": {"Vzz_1e21_V_per_m2": 0.073, "asymmetry": 0.0}, "Ge": {"Vzz_1e21_V_per_m2": 0.86, "asymmetry": 0.0, "isotope": "73Ge", "quadrupole_coupling_size_MHz": 4.08, "highest_NQR_line_MHz": 0.68}, "As": {"Vzz_1e21_V_per_m2": -20.4, "asymmetry": 0.57, "Vzz_axis": "at 30° to its shortest bond (to Be)", "isotope": "75As", "quadrupole_coupling_size_MHz": 153, "highest_NQR_line_MHz": 80.7}}}, "structure": {"cell": {"a": 5.509, "c": 11.079}, "sites": [["Be", "2a", 0, 0, 0], ["Be", "2c", 0, 0.5, 0.25], ["Sn", "2b", 0, 0, 0.5], ["Ge", "2d", 0, 0.5, 0.75], ["As", "8g", 0.21, 0.2363, 0.1298]], "relaxed_in": "r²SCAN", "starting_structure": "a calculated one from the Open Quantum Materials Database"}, "ground_state": {"method": "r²SCAN", "program": "dft", "energy_above_hull_meV_per_atom": 11, "magnetic_order": "none"}, "notes_on_the_results": {"notes": ["By Löwdin's projections, As's p orbital along the axis of Vzz holds 1.33 electrons, and the two across it 1.10 each on average. These counts move charge from anions to cations, so they compare only between sites with like neighbours, and to about 0.03 electron. In our tests such counts followed large changes of a gradient, but not always those of about 10%.", "The remaining notes are on the crystal's structure and ground state.", "At its size, the gap in r²SCAN is typically 20 to 40% too narrow, by our tests, and can be under half the real one."]}, "run_times": {"this_property": ["r²SCAN single point with electric field gradients (8 atoms, 245 k-points): 12 s on 4 vCPUs (Intel Xeon).", "r²SCAN single point (8 atoms, 245 k-points): 20 s on 4 vCPUs (Intel Xeon).", "Together these used 2.1 vCPU-minutes."]}}